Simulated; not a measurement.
{"material": "Zn₀.₈₇₅Mg₀.₁₂₅S₀.₃₁₂₅Te₀.₆₈₇₅/In₀.₃₇₅Ga₀.₆₂₅As₀.₈₇₅Sb₀.₁₂₅ on InP(110)", "family": "junctions between semiconductors of different families", "design": {"substrate": "InP", "face": "110", "first": "Zn0.875Mg0.125S0.3125Te0.6875", "second": "In0.375Ga0.625As0.875Sb0.125"}, "junction": "Zn₀.₈₇₅Mg₀.₁₂₅S₀.₃₁₂₅Te₀.₆₈₇₅/In₀.₃₇₅Ga₀.₆₂₅As₀.₈₇₅Sb₀.₁₂₅ on InP(110)", "substrate": "InP", "face": "110", "method": "VASP. Each layer is strained to the substrate's lattice and relaxed in r²SCAN+rVV10. Its band edges are HSE06's, plus the shift that spin–orbit coupling gives the valence edge in r²SCAN. A superlattice of the two, relaxed in r²SCAN, lines them up. An alloy's conduction edge is the centre of its lowest unfolded valley. Its valence edge comes from the centre of its cell's three top levels, split again by the standard three-band formula, with its parents' calculated splitting under this strain and the cell's own strength of spin–orbit coupling.", "check_against_measurements": {"summary": "Against 14 measured junctions between families, the barrier for holes missed by 0.38 eV on average and by up to 0.75. Ten have germanium or its tin alloy as one side, six of them from one laboratory, and all ten steps came out too large in size. Only two join a III–V to a II–VI, and both came out about 0.2 eV too small. The other two, with silicon and copper chloride, came out 0.6 eV too small, and silicon-rich layers were left out of these rules after that was seen. Ten were measured on (001), where the offset depends on the interface's make-up, and all were calculated on (110). Barriers for electrons missed by 0.34 on average, their changes were no better than predicting none, and the gaps weren't scored.", "properties": {"barrier for holes": {"bar": "missed, with values 0.38 eV off on average against a bar of 0.34, though its error in a change is 0.17 where predicting no change has 0.49", "least_change_taken_as_resolved": "0.65 eV"}}, "failed": {"barrier for electrons": "an error in a change of 0.34 eV, against a bar of 0.17 and 0.33 for predicting no change"}}, "limits": "The atoms are at rest and the interfaces abrupt. Each layer is taken as coherent and uniform, whether or not it could be grown so. This method's gaps are mostly too small, by up to about 0.3 eV in cubic III–V compounds, 0.5 in cubic II–VI ones and 0.9 in ZnO, so it can close a narrow gap that is really open. Real interfaces between families mix and dope each other, which is left out. Against the centre of the top levels in cells of 256 atoms, in r²SCAN without spin–orbit coupling, an alloy's valence edge was mostly within 0.04 eV, but up to 0.12 too low in alloys of very unlike anions, whose highest, partly localised level lay up to 0.18 above it. The small cell also mixes the valleys, so the conduction edge can lie 0.3 eV above the cell's lowest level, and is then uncertain by about 0.1.", "definition": "A barrier is the step in energy that a carrier meets in passing from the first layer into the second, as the mean of the superlattice's two interfaces. For electrons it is the second layer's conduction edge less the first's, and for holes the first layer's valence edge less the second's.", "barriers_eV": {"HSE06": {"electrons": -0.785, "holes": -0.651}, "HSE06 with spin–orbit coupling": {"electrons": -0.785, "holes": -0.546}}, "alignment_as_calculated": "of type I, with both carriers in the second layer, though its smaller barrier is near enough to zero for the method's error to change the type", "first_layer": {"material": "Zn0.875Mg0.125S0.3125Te0.6875", "cell": "one special quasirandom structure of 32 atoms", "unstrained_a_by_Vegards_law_A": 5.905, "mean_strain_in_plane_percent": -0.34, "strain_along_growth_axis_percent": 0.2, "mean_tensile_stress_in_plane_GPa": -0.4, "mean_bond_lengths_A": {"Mg–S": 2.486, "Mg–Te": 2.713, "Zn–S": 2.388, "Zn–Te": 2.62}, "band_gap_eV": {"HSE06": 2.062, "HSE06 with spin–orbit coupling": 1.833}, "HSE06_valleys_above_conduction_edge_eV": {"Γ": [0.0], "L": [0.96, 1.0, 0.88, 0.88], "X": [1.06, 1.04, 0.99], "Δ": [1.13, 1.12, 1.05]}, "splitting_of_top_two_valence_bands_from_its_parents_under_this_strain_eV": 0.024, "small_cells_own_highest_level_above_the_valence_edge_eV": 0.044, "structure_before_relaxing": {"cell_A": [[8.323, 0.0, 0.0], [0.0, 11.77, 0.0], [0.0, 0.0, 8.368]], "symbols": ["Zn", "S", "Zn", "S", "Zn", "Te", "Zn", "S", "Zn", "Te", "Zn", "Te", "Zn", "S", "Zn", "Te", "Zn", "Te", "Zn", "Te", "Zn", "Te", "Zn", "S", "Zn", "Te", "Mg", "Te", "Mg", "Te", "Zn", "Te"], "positions_A": [[0.0, 0.0, 1.046], [0.0, 1.471, 3.138], [2.081, 2.942, 3.138], [2.081, 4.414, 1.046], [0.0, 0.0, 5.23], [0.0, 1.471, 7.322], [2.081, 2.942, 7.322], [2.081, 4.414, 5.23], [0.0, 5.885, 1.046], [0.0, 7.356, 3.138], [2.081, 8.828, 3.138], [2.081, 10.299, 1.046], [0.0, 5.885, 5.23], [0.0, 7.356, 7.322], [2.081, 8.828, 7.322], [2.081, 10.299, 5.23], [4.161, 0.0, 1.046], [4.161, 1.471, 3.138], [6.242, 2.942, 3.138], [6.242, 4.414, 1.046], [4.161, 0.0, 5.23], [4.161, 1.471, 7.322], [6.242, 2.942, 7.322], [6.242, 4.414, 5.23], [4.161, 5.885, 1.046], [4.161, 7.356, 3.138], [6.242, 8.828, 3.138], [6.242, 10.299, 1.046], [4.161, 5.885, 5.23], [4.161, 7.356, 7.322], [6.242, 8.828, 7.322], [6.242, 10.299, 5.23]]}, "structure_after_relaxing": {"cell_A": [[8.323, 0.0, 0.0], [0.0, 11.77, 0.0], [0.0, 0.0, 8.368]], "symbols": ["Zn", "S", "Zn", "S", "Zn", "Te", "Zn", "S", "Zn", "Te", "Zn", "Te", "Zn", "S", "Zn", "Te", "Zn", "Te", "Zn", "Te", "Zn", "Te", "Zn", "S", "Zn", "Te", "Mg", "Te", "Mg", "Te", "Zn", "Te"], "positions_A": [[0.024, 0.233, 1.231], [0.044, 1.618, 3.162], [1.921, 3.097, 3.133], [2.005, 4.393, 1.029], [0.038, 0.219, 5.072], [0.044, 1.567, 7.324], [2.035, 3.2, 7.325], [1.948, 4.342, 5.236], [0.146, 5.856, 0.881], [0.072, 7.153, 3.161], [2.063, 8.797, 3.147], [2.026, 10.314, 1.038], [0.033, 5.727, 5.377], [0.026, 7.21, 7.29], [1.886, 8.686, 7.308], [2.02, 10.302, 5.24], [4.141, 0.085, 1.009], [4.147, 1.62, 3.157], [6.44, 2.985, 3.273], [6.273, 4.418, 1.045], [4.123, 0.043, 5.253], [4.125, 1.648, 7.29], [6.29, 3.072, 7.173], [6.396, 4.358, 5.221], [3.96, 5.705, 1.027], [4.068, 7.173, 3.145], [6.236, 8.77, 3.134], [6.299, 10.392, 0.978], [4.16, 5.461, 5.257], [4.144, 7.291, 7.328], [6.444, 8.667, 7.337], [6.298, 10.377, 5.308]]}}, "second_layer": {"material": "In0.375Ga0.625As0.875Sb0.125", "cell": "one special quasirandom structure of 32 atoms", "unstrained_a_by_Vegards_law_A": 5.871, "mean_strain_in_plane_percent": 0.24, "strain_along_growth_axis_percent": -0.13, "mean_tensile_stress_in_plane_GPa": 0.3, "mean_bond_lengths_A": {"Ga–As": 2.481, "Ga–Sb": 2.603, "In–As": 2.619, "In–Sb": 2.742}, "band_gap_eV": {"HSE06": 0.626, "HSE06 with spin–orbit coupling": 0.502}, "HSE06_valleys_above_conduction_edge_eV": {"Γ": [0.0], "L": [0.71, 0.74, 0.79, 0.79], "Δ": [1.3, 1.3, 1.18], "X": [1.3, 1.31, 1.2]}, "splitting_of_top_two_valence_bands_from_its_parents_under_this_strain_eV": 0.017, "small_cells_own_highest_level_above_the_valence_edge_eV": 0.075, "structure_before_relaxing": {"cell_A": [[8.323, 0.0, 0.0], [0.0, 11.77, 0.0], [0.0, 0.0, 8.291]], "symbols": ["In", "As", "Ga", "As", "In", "As", "Ga", "As", "In", "Sb", "In", "As", "Ga", "As", "In", "As", "In", "As", "Ga", "As", "Ga", "As", "Ga", "As", "Ga", "Sb", "Ga", "As", "Ga", "As", "Ga", "As"], "positions_A": [[0.0, 0.0, 1.036], [0.0, 1.471, 3.109], [2.081, 2.942, 3.109], [2.081, 4.414, 1.036], [0.0, 0.0, 5.182], [0.0, 1.471, 7.255], [2.081, 2.942, 7.255], [2.081, 4.414, 5.182], [0.0, 5.885, 1.036], [0.0, 7.356, 3.109], [2.081, 8.828, 3.109], [2.081, 10.299, 1.036], [0.0, 5.885, 5.182], [0.0, 7.356, 7.255], [2.081, 8.828, 7.255], [2.081, 10.299, 5.182], [4.161, 0.0, 1.036], [4.161, 1.471, 3.109], [6.242, 2.942, 3.109], [6.242, 4.414, 1.036], [4.161, 0.0, 5.182], [4.161, 1.471, 7.255], [6.242, 2.942, 7.255], [6.242, 4.414, 5.182], [4.161, 5.885, 1.036], [4.161, 7.356, 3.109], [6.242, 8.828, 3.109], [6.242, 10.299, 1.036], [4.161, 5.885, 5.182], [4.161, 7.356, 7.255], [6.242, 8.828, 7.255], [6.242, 10.299, 5.182]]}, "structure_after_relaxing": {"cell_A": [[8.323, 0.0, 0.0], [0.0, 11.77, 0.0], [0.0, 0.0, 8.292]], "symbols": ["In", "As", "Ga", "As", "In", "As", "Ga", "As", "In", "Sb", "In", "As", "Ga", "As", "In", "As", "In", "As", "Ga", "As", "Ga", "As", "Ga", "As", "Ga", "Sb", "Ga", "As", "Ga", "As", "Ga", "As"], "positions_A": [[-0.055, 0.075, 1.022], [-0.009, 1.668, 3.111], [2.119, 2.988, 3.15], [2.188, 4.3, 1.01], [-0.045, 0.075, 5.196], [-0.011, 1.668, 7.255], [2.118, 2.945, 7.226], [2.081, 4.409, 5.222], [-0.02, 5.754, 0.954], [-0.077, 7.345, 3.208], [2.121, 8.964, 3.142], [2.075, 10.364, 0.98], [-0.031, 5.769, 5.268], [-0.094, 7.325, 7.154], [2.113, 8.762, 7.214], [2.188, 10.477, 5.235], [4.204, 0.075, 1.022], [4.182, 1.556, 3.215], [6.214, 2.984, 3.149], [6.144, 4.261, 1.014], [4.203, 0.082, 5.202], [4.186, 1.56, 7.153], [6.217, 2.949, 7.225], [6.241, 4.37, 5.216], [4.196, 5.738, 0.941], [4.23, 7.22, 3.099], [6.192, 8.921, 3.138], [6.233, 10.171, 1.0], [4.19, 5.758, 5.267], [4.247, 7.21, 7.252], [6.201, 8.753, 7.218], [6.13, 10.286, 5.213]]}}, "superlattice_before_relaxing": {"cell_A": [[8.323, 0.0, 0.0], [0.0, 11.77, 0.0], [0.0, 0.0, 33.32]], "symbols": ["Zn", "S", "Zn", "S", "Zn", "Te", "Zn", "S", "Zn", "Te", "Zn", "Te", "Zn", "S", "Zn", "Te", "Zn", "Te", "Zn", "Te", "Zn", "Te", "Zn", "S", "Zn", "Te", "Mg", "Te", "Mg", "Te", "Zn", "Te", "Zn", "S", "Zn", "S", "Zn", "Te", "Zn", "S", "Zn", "Te", "Zn", "Te", "Zn", "S", "Zn", "Te", "Zn", "Te", "Zn", "Te", "Zn", "Te", "Zn", "S", "Zn", "Te", "Mg", "Te", "Mg", "Te", "Zn", "Te", "In", "As", "Ga", "As", "In", "As", "Ga", "As", "In", "Sb", "In", "As", "Ga", "As", "In", "As", "In", "As", "Ga", "As", "Ga", "As", "Ga", "As", "Ga", "Sb", "Ga", "As", "Ga", "As", "Ga", "As", "In", "As", "Ga", "As", "In", "As", "Ga", "As", "In", "Sb", "In", "As", "Ga", "As", "In", "As", "In", "As", "Ga", "As", "Ga", "As", "Ga", "As", "Ga", "Sb", "Ga", "As", "Ga", "As", "Ga", "As"], "positions_A": [[0.024, 0.233, 1.231], [0.044, 1.618, 3.162], [1.921, 3.097, 3.133], [2.005, 4.393, 1.029], [0.038, 0.219, 5.072], [0.044, 1.567, 7.324], [2.035, 3.2, 7.325], [1.948, 4.342, 5.236], [0.146, 5.856, 0.881], [0.072, 7.153, 3.161], [2.063, 8.797, 3.147], [2.026, 10.314, 1.038], [0.033, 5.727, 5.377], [0.026, 7.21, 7.29], [1.886, 8.686, 7.308], [2.02, 10.302, 5.24], [4.141, 0.085, 1.009], [4.147, 1.62, 3.157], [6.44, 2.985, 3.273], [6.273, 4.418, 1.045], [4.123, 0.043, 5.253], [4.125, 1.648, 7.29], [6.29, 3.072, 7.173], [6.396, 4.358, 5.221], [3.96, 5.705, 1.027], [4.068, 7.173, 3.145], [6.236, 8.77, 3.134], [6.299, 10.392, 0.978], [4.16, 5.461, 5.257], [4.144, 7.291, 7.328], [6.444, 8.667, 7.337], [6.298, 10.377, 5.308], [0.024, 0.233, 9.599], [0.044, 1.618, 11.53], [1.921, 3.097, 11.501], [2.005, 4.393, 9.397], [0.038, 0.219, 13.44], [0.044, 1.567, 15.692], [2.035, 3.2, 15.693], [1.948, 4.342, 13.604], [0.146, 5.856, 9.249], [0.072, 7.153, 11.529], [2.063, 8.797, 11.515], [2.026, 10.314, 9.405], [0.033, 5.727, 13.745], [0.026, 7.21, 15.658], [1.886, 8.686, 15.676], [2.02, 10.302, 13.607], [4.141, 0.085, 9.377], [4.147, 1.62, 11.525], [6.44, 2.985, 11.641], [6.273, 4.418, 9.413], [4.123, 0.043, 13.621], [4.125, 1.648, 15.658], [6.29, 3.072, 15.541], [6.396, 4.358, 13.589], [3.96, 5.705, 9.395], [4.068, 7.173, 11.513], [6.236, 8.77, 11.502], [6.299, 10.392, 9.346], [4.16, 5.461, 13.625], [4.144, 7.291, 15.696], [6.444, 8.667, 15.705], [6.298, 10.377, 13.676], [8.268, 0.075, 17.758], [8.313, 1.668, 19.847], [2.119, 2.988, 19.886], [2.188, 4.3, 17.746], [8.278, 0.075, 21.932], [8.312, 1.668, 23.991], [2.118, 2.945, 23.962], [2.081, 4.409, 21.958], [8.302, 5.754, 17.69], [8.246, 7.345, 19.943], [2.121, 8.964, 19.878], [2.075, 10.364, 17.716], [8.291, 5.769, 22.004], [8.229, 7.325, 23.89], [2.113, 8.762, 23.95], [2.188, 10.477, 21.971], [4.204, 0.075, 17.758], [4.182, 1.556, 19.951], [6.214, 2.984, 19.885], [6.144, 4.261, 17.75], [4.203, 0.082, 21.938], [4.186, 1.56, 23.889], [6.217, 2.949, 23.961], [6.241, 4.37, 21.952], [4.196, 5.738, 17.677], [4.23, 7.22, 19.835], [6.192, 8.921, 19.874], [6.233, 10.171, 17.736], [4.19, 5.758, 22.003], [4.247, 7.21, 23.988], [6.201, 8.753, 23.954], [6.13, 10.286, 21.949], [8.268, 0.075, 26.05], [8.313, 1.668, 28.139], [2.119, 2.988, 28.178], [2.188, 4.3, 26.038], [8.278, 0.075, 30.224], [8.312, 1.668, 32.283], [2.118, 2.945, 32.254], [2.081, 4.409, 30.25], [8.302, 5.754, 25.982], [8.246, 7.345, 28.235], [2.121, 8.964, 28.17], [2.075, 10.364, 26.008], [8.291, 5.769, 30.296], [8.229, 7.325, 32.182], [2.113, 8.762, 32.242], [2.188, 10.477, 30.263], [4.204, 0.075, 26.05], [4.182, 1.556, 28.243], [6.214, 2.984, 28.177], [6.144, 4.261, 26.042], [4.203, 0.082, 30.23], [4.186, 1.56, 32.181], [6.217, 2.949, 32.253], [6.241, 4.37, 30.244], [4.196, 5.738, 25.969], [4.23, 7.22, 28.127], [6.192, 8.921, 28.166], [6.233, 10.171, 26.028], [4.19, 5.758, 30.295], [4.247, 7.21, 32.28], [6.201, 8.753, 32.246], [6.13, 10.286, 30.241]]}, "superlattice_after_relaxing": {"cell_A": [[8.323, 0.0, 0.0], [0.0, 11.77, 0.0], [0.0, 0.0, 33.32]], "symbols": ["Zn", "S", "Zn", "S", "Zn", "Te", "Zn", "S", "Zn", "Te", "Zn", "Te", "Zn", "S", "Zn", "Te", "Zn", "Te", "Zn", "Te", "Zn", "Te", "Zn", "S", "Zn", "Te", "Mg", "Te", "Mg", "Te", "Zn", "Te", "Zn", "S", "Zn", "S", "Zn", "Te", "Zn", "S", "Zn", "Te", "Zn", "Te", "Zn", "S", "Zn", "Te", "Zn", "Te", "Zn", "Te", "Zn", "Te", "Zn", "S", "Zn", "Te", "Mg", "Te", "Mg", "Te", "Zn", "Te", "In", "As", "Ga", "As", "In", "As", "Ga", "As", "In", "Sb", "In", "As", "Ga", "As", "In", "As", "In", "As", "Ga", "As", "Ga", "As", "Ga", "As", "Ga", "Sb", "Ga", "As", "Ga", "As", "Ga", "As", "In", "As", "Ga", "As", "In", "As", "Ga", "As", "In", "Sb", "In", "As", "Ga", "As", "In", "As", "In", "As", "Ga", "As", "Ga", "As", "Ga", "As", "Ga", "Sb", "Ga", "As", "Ga", "As", "Ga", "As"], "positions_A": [[0.008, 0.335, 1.132], [0.032, 1.597, 3.168], [1.932, 3.06, 3.15], [2.047, 4.312, 0.988], [0.032, 0.167, 5.05], [0.041, 1.534, 7.288], [2.035, 3.171, 7.307], [1.948, 4.331, 5.227], [0.15, 5.774, 0.894], [0.054, 7.108, 3.158], [2.057, 8.744, 3.149], [2.042, 10.41, 1.136], [0.03, 5.722, 5.38], [0.027, 7.188, 7.287], [1.891, 8.653, 7.312], [2.017, 10.255, 5.238], [4.144, 0.192, 0.911], [4.156, 1.591, 3.161], [6.431, 2.955, 3.315], [6.243, 4.358, 1.064], [4.128, -0.016, 5.231], [4.12, 1.604, 7.26], [6.28, 3.032, 7.158], [6.386, 4.354, 5.23], [3.968, 5.736, 0.864], [4.062, 7.125, 3.058], [6.22, 8.743, 3.017], [6.268, 10.41, 0.868], [4.154, 5.445, 5.214], [4.143, 7.252, 7.304], [6.438, 8.634, 7.311], [6.297, 10.308, 5.241], [0.018, 0.206, 9.555], [0.039, 1.59, 11.474], [1.924, 3.07, 11.477], [2.007, 4.363, 9.372], [0.028, 0.159, 13.345], [0.003, 1.584, 15.536], [2.062, 3.149, 15.645], [1.942, 4.312, 13.556], [0.144, 5.821, 9.227], [0.058, 7.14, 11.485], [2.062, 8.763, 11.494], [2.029, 10.29, 9.393], [0.025, 5.715, 13.686], [-0.001, 7.235, 15.575], [1.897, 8.683, 15.732], [2.019, 10.254, 13.593], [4.147, 0.055, 9.35], [4.15, 1.584, 11.5], [6.436, 2.965, 11.63], [6.273, 4.382, 9.396], [4.138, -0.042, 13.557], [4.164, 1.604, 15.56], [6.266, 3.145, 15.613], [6.388, 4.344, 13.58], [3.965, 5.67, 9.381], [4.062, 7.135, 11.509], [6.215, 8.747, 11.515], [6.297, 10.349, 9.333], [4.153, 5.409, 13.614], [4.168, 7.246, 15.701], [6.428, 8.699, 15.859], [6.308, 10.313, 13.724], [8.308, 0.001, 17.869], [8.327, 1.696, 19.859], [2.115, 3.028, 19.879], [2.168, 4.353, 17.766], [8.286, 0.117, 21.966], [8.317, 1.702, 24.03], [2.114, 2.988, 23.994], [2.087, 4.428, 21.975], [8.315, 5.82, 17.75], [8.253, 7.426, 19.982], [2.136, 9.026, 19.848], [2.058, 10.254, 17.582], [8.296, 5.783, 22.002], [8.229, 7.345, 23.896], [2.112, 8.79, 23.931], [2.197, 10.521, 21.959], [4.184, -0.041, 17.85], [4.177, 1.58, 19.947], [6.226, 3.016, 19.84], [6.17, 4.322, 17.731], [4.202, 0.142, 21.972], [4.185, 1.611, 23.924], [6.227, 2.989, 23.97], [6.244, 4.382, 21.94], [4.186, 5.719, 17.86], [4.24, 7.285, 19.93], [6.197, 8.986, 19.973], [6.271, 10.152, 17.83], [4.194, 5.778, 22.048], [4.248, 7.237, 24.022], [6.204, 8.78, 23.986], [6.13, 10.346, 22.021], [8.277, 0.111, 26.097], [8.313, 1.688, 28.204], [2.12, 3.007, 28.211], [2.186, 4.334, 26.075], [8.282, 0.112, 30.319], [8.338, 1.65, 32.432], [2.077, 2.988, 32.255], [2.08, 4.458, 30.27], [8.309, 5.804, 26.018], [8.239, 7.381, 28.284], [2.124, 8.99, 28.159], [2.075, 10.389, 25.998], [8.29, 5.804, 30.356], [8.256, 7.276, 32.306], [2.09, 8.758, 32.142], [2.187, 10.526, 30.241], [4.201, 0.105, 26.073], [4.188, 1.583, 28.272], [6.219, 3.014, 28.177], [6.155, 4.299, 26.05], [4.193, 0.142, 30.292], [4.142, 1.59, 32.274], [6.237, 2.889, 32.182], [6.241, 4.395, 30.244], [4.197, 5.764, 25.996], [4.238, 7.252, 28.138], [6.192, 8.964, 28.149], [6.238, 10.213, 26.035], [4.19, 5.803, 30.311], [4.221, 7.238, 32.284], [6.226, 8.689, 32.103], [6.131, 10.324, 30.212]]}, "run_times": ["r²SCAN+rVV10 relaxation of a strained layer in VASP, 2 runs (32 atoms): 1,318 to 2,929 s each on 16 vCPUs (AMD EPYC, Intel Xeon).", "r²SCAN and HSE06 levels of a strained layer in VASP, 2 runs (32 atoms): 2,299 to 2,335 s each on 16 vCPUs (Intel Xeon).", "r²SCAN levels of a strained layer, without and with spin–orbit coupling, in VASP, 2 runs (32 atoms): 758 to 792 s each on 16 vCPUs (AMD EPYC, Intel Xeon).", "r²SCAN relaxation of the superlattice in VASP (128 atoms): 3,906 s on 60 vCPUs (AMD EPYC)."]}